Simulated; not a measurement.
{"formula": "FeSi", "space_group": "P2_13", "property": "sound speeds, the Debye temperature, and rough estimates of the thermal conductivity", "method": {"name": "Christoffel's equation for sound, starting from the crystal as relaxed in AM05", "program": "VASP 6.6.1", "run_in": "AM05", "by_quantity": ["Debye temperature, longitudinal speed of sound, transverse speed of sound: AM05, from the elastic constants"], "in_general": "The elastic constants, from strained cells in the ground state's own method, give the speeds and the Debye temperature. Cahill's model gives the conductivity of a glass, and Slack's formula a rough one for the crystal, with no scattering calculated and the anharmonicity guessed from Poisson's ratio. In our test on 51 measured crystals, with r²SCAN's elastic constants, Slack's was typically off by a factor of 2.6, either way. The ground state's own program gives the stresses. Our own scripts fit the elastic constants to them, and apply the published formulas."}, "values": {"longitudinal_sound_speed_of_a_polycrystal_in_km/s": 8.32, "shear_sound_speed_of_a_polycrystal_in_km/s": 4.9, "Debye_mean_of_the_sound_speeds_in_km/s": 5.43, "highest_sound_speed_in_any_direction_in_km/s": 8.45, "lowest_sound_speed_in_any_direction_in_km/s": 4.67, "acoustic_impedance_of_a_polycrystal_in_MRayl": 54.6, "Debye_temperature_from_the_elastic_constants_in_K": 735, "least_lattice_thermal_conductivity_at_300_K_by_Cahill's_model_in_W/(m_K)": 1.51, "lattice_thermal_conductivity_at_300_K_by_Slack's_formula_in_W/(m_K)": 48.3}, "structure": {"cell": {"a": 4.396}, "sites": [["Fe", "4a", 0.1124, 0.1124, 0.1124], ["Si", "4a", 0.4086, 0.4086, 0.4086]], "relaxed_in": "AM05", "starting_structure": "a calculated one from the Materials Project"}, "notes_on_the_results": {"notes": ["Sound, from the elastic constants by VASP's AM05: in a polycrystal 8.32 km/s lengthwise and 4.90 in shear, from a bulk modulus of 244 GPa, a shear modulus of 158 GPa and a density of 6.56 g/cm³. Its acoustic impedance is 54.6 MRayl.", "The three waves' speeds in km/s are 8.15, 5.06 and 5.06 along a. Over all directions they range from 4.67 to 8.45.", "Debye temperature: 735 K, from a mean speed of 5.43 km/s, which is over the single crystal's directions and weights the slowest waves most.", "Cahill's model gives 1.51 W/(m K) at 300 K for the conductivity that its lattice would have as a glass, which is roughly the least that it could have.", "Slack's formula gives 48 W/(m K) at 300 K, for 8 atoms in the primitive cell and a Grüneisen parameter of 1.43, which is only guessed from Poisson's ratio, 0.23. No scattering of phonons was calculated."]}, "run_times": {"this_calculation": ["The learned potential PET-OMat, finite-difference Hessian to precondition DFT's relaxation, 2 runs (8 atoms): 14 to 15 s each on 4 vCPUs (AMD EPYC).", "VASP, AM05 relaxation in a fixed cell for the elastic constants, 2 runs (8 atoms, 16×16×16 k-mesh, 3 steps): 33 to 35 min each on 16 vCPUs (Intel Xeon).", "Together these used 18 vCPU-hours."]}}